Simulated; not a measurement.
{"formula": "C5H6BiCl4N", "space_group": "Cc", "property": "refractive index and optical absorption", "method": {"name": "r²SCAN+rVV10 by independent particles, moved to HSE06's gap, without excitons, local fields, phonons or spin–orbit coupling", "program": "dft", "known_error": "In our tests on 54 crystals with direct gaps over 1.2 eV, it missed the refractive index measured below the gap by 3% on average, while Abbe numbers were about a quarter too high, and absorption near the edge was often only half the measured."}, "notes": ["Local fields would lower the index and the absorption most for light polarised perpendicular to its chains. If p, d or f levels of Bi form a band edge, spin–orbit coupling mixes them, which can brighten a weak or forbidden transition, though not one that parity forbids, and can shrink the spread between polarisations.", "The onsets share the error of HSE06's gap. In our tests on 56 compounds of Tl, Pb or Bi, HSE06 without spin–orbit coupling missed the measured gap by 0.5 eV on average, and was usually too wide.", "Coordinates of k are in the reciprocal axes of the conventional cell.", "The remaining notes are on the crystal's structure and ground state.", "Without spin–orbit coupling, the gap in r²SCAN+rVV10 of a compound of Pb, Bi or Po can be far wider than the real one, as it is in PbTe and Bi₂Te₃.", "With spin–orbit coupling a gap in r²SCAN+rVV10 is usually too narrow, so it needn't be nearer the real one than the gap without."], "caution": "Some of these results are doubtful; see the notes after them.", "values": {"refractive_index_at_long_wavelengths": 1.88, "electronic_permittivity": 3.53, "refractive_index_at_589_nm": 1.93, "refractive_index_at_589_nm_by_polarisation": {"nearly perpendicular to the ab plane": 1.84, "at 7° from a": 1.98, "along b": 1.98}, "birefringence_at_long_wavelengths": 0.131, "birefringence_at_589_nm": 0.142, "abbe_number": 22, "onset_of_direct_absorption_at_1_per_μm_eV": 4.16, "onset_above_band_gap_eV": 0.14, "onset_of_direct_absorption_at_10_per_μm_eV": 4.83, "direct_absorption_at_589_nm_per_μm": 0, "efficiency_of_an_ideal_solar_cell_0.5_μm_thick_by_direct_absorption_percent": 0.0}, "structure": {"cell": {"a": 12.551, "b": 13.018, "c": 7.13, "beta": 118.15}, "sites": [["N", "4a", 0.0232, 0.1662, 0.001], ["H", "4a", 0.062, 0.2362, 0.0077], ["H", "4a", 0.0898, 0.0829, 0.5381], ["H", "4a", 0.1803, 0.0917, 0.0552], ["H", "4a", 0.2606, 0.4292, 0.4264], ["H", "4a", 0.3658, 0.2614, 0.4535], ["H", "4a", 0.3745, 0.4076, 0.9662], ["Bi", "4a", 0.4702, 0.0855, 0.9918], ["C", "4a", 0.037, 0.014, 0.5176], ["C", "4a", 0.0887, 0.0808, 0.028], ["C", "4a", 0.353, 0.4283, 0.454], ["C", "4a", 0.4085, 0.3352, 0.4675], ["C", "4a", 0.4174, 0.4814, 0.9776], ["Cl", "4a", 0.1032, 0.4098, 0.9302], ["Cl", "4a", 0.1093, 0.2832, 0.4515], ["Cl", "4a", 0.3275, 0.0729, 0.56], ["Cl", "4a", 0.3263, 0.2183, 0.0091]], "relaxed_in": "r²SCAN+rVV10", "starting_structure": "a measured one from the Crystallography Open Database"}, "ground_state": {"method": "r²SCAN+rVV10", "program": "dft", "energy_above_hull_meV_per_atom": 129, "magnetic_order": "none"}, "notes_on_the_results": {"notes": ["Every transition is moved up by 0.77 eV, which makes the least direct gap 4.03 eV, as in HSE06. That is also its band gap.", "The transition across r²SCAN+rVV10's least direct gap, at the zone-boundary point k = (0, 1, 0), is weak: its Kane energy 2|p|²/m is 0.13 eV, as a mean over polarisations. The first transition at that point whose mean Kane energy is 1 eV or more lies 1.20 eV higher.", "Some polarisation reaches 1 per μm at 4.07 eV, and at 4.28 eV all of them do, a spread of 0.20 eV.", "Up to 11 eV, the mean ε₂, smoothed, has peaks of 0.30 at 4.4 eV, 6.6 at 6.6 eV and 1.2 at 8.7 eV.", "Spin–orbit coupling, which is left out, narrows the least direct gap by 0.46 eV, and may move the onsets by as much."]}, "run_times": {"this_property": ["HSE06 single point with band energies (34 atoms, 12 k-points, bands at 1 k-point): 73 s on 16 vCPUs (AMD EPYC).", "r²SCAN+rVV10 single point with independent-particle optics, 2 runs (34 atoms, 36 k-points): 20 s (1 k-point for the optics, 55 empty bands) and 2.0 min (107 empty bands) on 16 vCPUs (AMD EPYC).", "Together these used 57 vCPU-minutes."]}}